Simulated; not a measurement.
{"formula": "TeSe2", "space_group": "R-3m", "property": "spin–orbit splittings at the band edges", "method": {"name": "r²SCAN with spin–orbit coupling", "program": "dft", "known_error": "In our tests on 11 semiconductors with no atom heavier than tellurium, r²SCAN's split-off energies were typically 5% under the measured ones (in Carrier and Wei, arXiv:cond-mat/0403409), while its gaps are usually too narrow, and its spin splittings have had only one test against measurement (Sakano et al., arXiv:1205.3005)."}, "notes": ["The bands, and so the gap, were made self-consistent with spin–orbit coupling, with no atom moved.", "The crystal has an inversion, which with time reversal keeps every level twofold, so no band's spins are split.", "Coordinates of k are in the reciprocal axes of the conventional cell.", "The remaining notes are on the crystal's structure and ground state.", "The ground state's two gaps alone don't show whether spin–orbit coupling has inverted the bands.", "With spin–orbit coupling a gap in r²SCAN+rVV10 is usually too narrow, unless the bands are inverted, so it needn't be nearer the real one than the gap without."], "caution": "Some of these results are doubtful; see the notes after them.", "values": {"r²SCAN_gap_without_the_coupling_eV": 0.24, "r²SCAN_gap_with_the_coupling_eV": 0.12, "valence_top_at": "zone-boundary point k = (0, 0, 1.5)", "conduction_bottom_at": "zone-boundary point k = (0, 0, 1.5)", "valence_spin_splitting_meV": 0, "valence_spin_splitting_coefficient_α_eV_Å": 0, "conduction_spin_splitting_meV": 0, "conduction_spin_splitting_coefficient_α_eV_Å": 0}, "structure": {"cell": {"a": 3.937, "c": 18.793}, "sites": [["Te", "3a", 0, 0, 0], ["Se", "6c", 0, 0, 0.2448]], "relaxed_in": "r²SCAN+rVV10", "starting_structure": "a calculated one from the Alexandria database"}, "ground_state": {"method": "r²SCAN+rVV10", "program": "dft", "energy_above_hull_meV_per_atom": 18, "magnetic_order": "none"}, "notes_on_the_results": {"notes": ["In so narrow a gap the coupling may have inverted the bands, which this calculation doesn't check.", "Without the coupling, the conduction edge at the zone-boundary point k = (0, 0, 1.5) has three levels within 998 meV. With it, the second pair of levels there lies 957 meV higher than the first, and the third 1.35 eV higher. The closest fit to one threefold level has a split-off energy of 693 meV. That doesn't count as a value, since levels so far apart may be unrelated, and fit by chance.", "Without the coupling, the valence edge isn't a threefold level that lies clear of the other bands, so it gets no split-off energy.", "The remaining notes are on the crystal's structure and ground state.", "The crystal lies 18 meV per atom above another structure of this formula, one from the Materials Project in space group C2, whose strongest bonds, judged by their lengths, form chains.", "In r²SCAN+rVV10, a gap as narrow as this crystal's is often half the real one, or less."]}, "run_times": {"this_property": ["r²SCAN single point, 2 runs (3 atoms): 2 s (108 k-points) and 3 s (500 k-points) on 4 vCPUs (AMD EPYC).", "r²SCAN single point with band energies, 4 runs (3 atoms, 256 k-points): from 2 s to 6 s (both of those: bands at 15 k-points) on 4 vCPUs, summing to 16 s.", "r²SCAN+SOC single point with band energies (3 atoms, 196 k-points, with a search for the band edges): 40 s on 4 vCPUs (AMD EPYC).", "Together these used 4.1 vCPU-minutes."]}}